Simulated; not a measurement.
{"material": "amorphous SiO₂/largely crystalline HfO₂ with an oxide layer of 75% Sc and 25% Y", "family": "dipole layers between amorphous silica and largely crystalline hafnia", "design": {"dopant": "Y", "codopant": "Sc", "share": 75}, "added_cations_1e14_per_cm2": {"Sc": 5.44, "Y": 1.81}, "method": "Learned potentials made this structure. NEP89 quenched the two films, and PET-MAD relaxed them, and then, with every mass set to 25 u, melted the middle of the stack at 5000 K, held it at 3200 K for 4.5 ps, cooled it to 1400 K in 9 ps and then to 100 K, and relaxed it. r²SCAN at 500 eV (PAW, Γ point, dipole correction) then relaxed it for up to 12 steps, towards 0.12 eV/Å. Atoms tagged 0 stayed where the potentials put them, and those tagged 2 moved as one body. The undoped stacks' and crystalline oxides' values were calculated beforehand in the DFT code, with the same PAW files. A threshold shift is the vacuum step of a blank, which is the same stack with a layer of HfO₂, less this stack's.", "check_against_measurements": "This method missed its check: for six elements, differences between mean shifts were 0.32 V off, where 0.25 was allowed and predicting no change gives 0.44. That supports a large change's direction, and not its size. The other quantities are unchecked. Measured with Sc alone, in other stacks: −0.05 V for a whole film of its oxide, with fixed charge taken out (Adachi et al., ECS Transactions 11(4), 157, 2007). Measured with Y alone, in other stacks: −0.14 V for 0.1 nm of its oxide, and −0.22 V for 0.7 nm (Zheng et al., IEEE Transactions on Electron Devices, 2022).", "limits": "There is no silicon channel, gate metal or fixed charge, and the layer was put at the interface by hand. The potentials have no explicit long-range electrostatics. PET-MAD's energies favour large dipoles more than r²SCAN's do, so it probably exaggerates differences between layers. The slab's free faces can set its gap. The melt's height is fixed by an assumed volume for each oxide, which the added thickness mostly repeats.", "note": "This is one small glass. Its step scatters from glass to glass by 0.6 to 1.2 V, depending on the layer, so only the mean of many is a prediction. A state's shares are as the DFT code divides it among the atoms, and another division would give other shares.", "zero_of_the_shifts": "The blank only adds HfO₂ to HfO₂, which should shift nothing, yet its vacuum step lies 0.26 ± 0.05 V from that of the stack with no layer, for an unknown cause. So the zero of these shifts is unsure by about that much, and those from the blank were mostly more negative than the measured ones. This layer's mean shift is negative from the blank and positive from the stack with no layer, so the calculation doesn't show which way it moves a threshold.", "threshold_shift_of_all_cells_V": {"mean": -0.136, "standard_error": 0.066, "cells": 128, "mean_from_the_stack_with_no_layer": 0.129}, "r2SCAN": {"vacuum_step_hafnia_less_silica_eV": -2.021, "slab_gap_eV": 3.748, "highest_filled_state_shares": {"O": 0.93, "Si": 0.02, "Hf": 0.0, "Y": 0.01, "Sc": 0.03}, "lowest_empty_state_shares": {"O": 0.39, "Si": 0.0, "Hf": 0.61, "Y": 0.0, "Sc": 0.0}, "threshold_shift_V": 0.528, "largest_force_left_eV_per_angstrom": 0.042, "dopants": {"Sc": {"effective_coordination_number": 4.87, "oxygen_bond_angstrom": 2.059, "share_of_its_oxygens_on_Si": 0.3, "share_of_its_oxygens_on_Hf": 0.65}, "Y": {"effective_coordination_number": 4.54, "oxygen_bond_angstrom": 2.211, "share_of_its_oxygens_on_Si": 0.09, "share_of_its_oxygens_on_Hf": 0.73}}, "Si_O_Si_bridges": 45, "oxygens_on_one_Si": 7, "O_O_bonds": 0}, "HSE06_on_that_structure": {"vacuum_step_hafnia_less_silica_eV": -2.163, "slab_gap_eV": 4.745}, "structure_from_the_learned_potentials": {"cell_angstrom": [10.5, 10.5, 29.0], "elements": "O Si Si O O Si Si O O Si O O Si O O O O O Si O O O O O O O O O Si O O Si O O O Si Si O O O Si O O O Si O O Si O O Si Si Si O Si O O O O Si O O Si Si Si O Si Si O O O O Hf Hf O Hf Hf O O O Hf Hf O O O O O O O O O O Hf O O O Hf Hf Hf O O O O O O Hf O Hf O O O O O O O O O Hf Hf Hf O O O Hf O O O Hf O O Hf Hf Hf O O Hf O O Hf O O Hf O Hf Y O O O Sc O Y O Sc O O Sc Sc Sc Sc O O O O O", "tags": "10001011111010010011000010101010111011110000100001011100011010100010011012111211221212221212222112122111222112121122222121111112121121222211112211111111111111111111", "positions_angstrom": [[10.39, 0.235, 9.88], [2.773, 7.508, 6.155], [5.548, 6.995, 6.959], [3.584, 1.217, 7.9], [2.14, 1.658, 10.102], [3.217, 6.475, 8.665], [9.948, 5.534, 10.695], [0.247, 2.252, 11.677], [3.904, 10.398, 10.27], [4.464, 10.134, 11.77], [7.553, 2.525, 9.405], [2.497, 7.604, 7.754], [0.898, 1.0, 10.918], [8.548, 8.969, 5.997], [0.393, 4.509, 6.734], [9.866, 8.52, 12.653], [6.854, 7.806, 7.471], [10.115, 5.268, 9.096], [3.616, 1.31, 9.508], [1.983, 8.011, 12.426], [9.142, 8.653, 8.567], [6.147, 5.694, 6.197], [2.276, 0.732, 5.768], [8.913, 0.657, 7.534], [0.866, 6.011, 11.244], [10.33, 0.14, 5.39], [1.248, 10.406, 12.062], [8.212, 4.478, 7.441], [0.457, 9.579, 13.226], [4.796, 1.503, 5.618], [9.46, 4.411, 11.78], [2.027, 4.667, 6.687], [3.033, 6.846, 10.208], [7.364, 8.592, 11.67], [4.794, 2.332, 9.926], [0.05, 9.358, 8.988], [6.053, 3.31, 9.53], [3.733, 0.198, 13.123], [5.947, 0.298, 11.79], [5.354, 5.591, 13.199], [6.69, 4.342, 6.898], [7.545, 0.778, 5.274], [4.416, 7.71, 6.003], [2.776, 3.269, 6.278], [7.323, 10.193, 11.245], [5.593, 3.934, 8.04], [2.401, 5.958, 5.719], [9.656, 5.201, 7.549], [9.346, 6.672, 6.938], [8.457, 0.377, 12.123], [8.824, 0.057, 6.002], [10.132, 3.274, 12.756], [8.616, 7.652, 12.216], [0.858, 8.328, 9.953], [1.202, 10.078, 6.095], [2.55, 5.073, 8.175], [4.798, 6.534, 8.319], [8.85, 6.704, 10.939], [0.52, 3.645, 14.025], [6.364, 1.635, 6.031], [6.28, 4.288, 10.746], [6.475, 1.238, 7.613], [8.733, 0.938, 13.611], [3.366, 1.736, 6.384], [7.773, 1.135, 8.596], [0.888, 9.844, 7.685], [1.711, 7.379, 10.991], [8.456, 7.984, 7.263], [6.737, 3.186, 5.786], [4.494, 8.552, 12.03], [7.534, 10.443, 9.681], [1.851, 8.677, 5.502], [4.633, 3.324, 19.58], [4.562, 2.184, 23.3], [1.262, 1.527, 18.662], [6.227, 0.805, 18.401], [0.88, 8.569, 19.51], [2.811, 1.036, 23.725], [2.86, 7.371, 15.799], [3.607, 9.873, 15.747], [2.808, 10.102, 22.197], [6.314, 10.1, 22.196], [9.862, 4.663, 20.032], [4.561, 3.437, 21.719], [2.643, 1.986, 15.933], [6.314, 8.727, 23.666], [9.812, 8.726, 23.677], [8.072, 8.689, 21.714], [5.525, 1.325, 16.539], [2.809, 6.288, 23.726], [9.88, 6.73, 16.247], [4.562, 0.712, 21.91], [9.809, 4.846, 22.202], [8.061, 5.965, 21.906], [6.312, 1.035, 23.724], [1.273, 7.079, 18.214], [8.079, 8.739, 19.635], [4.561, 7.435, 23.297], [6.135, 5.833, 18.253], [1.053, 8.689, 21.714], [8.064, 3.439, 21.717], [9.884, 9.925, 20.03], [4.961, 9.558, 17.915], [6.257, 9.917, 20.095], [1.06, 0.716, 21.908], [2.808, 4.848, 22.204], [4.56, 5.962, 21.911], [9.772, 0.837, 18.108], [6.557, 7.416, 19.564], [6.313, 3.477, 23.672], [2.797, 9.338, 19.814], [8.063, 0.716, 21.905], [6.466, 6.925, 16.535], [6.445, 2.196, 19.859], [1.06, 3.438, 21.721], [2.807, 8.728, 23.665], [6.311, 6.287, 23.724], [8.063, 2.182, 23.299], [6.311, 4.849, 22.201], [8.008, 3.466, 19.467], [4.562, 8.687, 21.714], [2.778, 4.147, 19.993], [0.66, 4.158, 17.695], [1.029, 7.919, 16.34], [10.142, 0.293, 13.981], [9.566, 2.185, 19.592], [5.62, 2.554, 14.229], [8.063, 7.435, 23.297], [8.066, 5.064, 18.038], [9.807, 3.475, 23.675], [7.039, 2.4, 15.704], [4.635, 8.113, 16.418], [1.058, 7.436, 23.298], [4.381, 7.036, 18.265], [9.808, 6.283, 23.726], [9.811, 10.097, 22.199], [9.811, 1.032, 23.726], [1.059, 5.963, 21.91], [4.728, 8.498, 19.607], [7.579, 4.3, 15.131], [4.236, 1.502, 18.916], [0.943, 3.303, 19.52], [2.811, 3.477, 23.676], [1.06, 2.182, 23.303], [2.866, 0.473, 17.606], [10.071, 1.707, 16.41], [9.561, 7.446, 19.394], [7.938, 6.886, 13.488], [3.228, 8.725, 13.875], [5.141, 4.174, 17.867], [6.584, 4.008, 12.858], [7.741, 2.182, 17.706], [5.837, 7.342, 12.893], [6.293, 4.722, 20.097], [8.029, 10.095, 18.131], [4.187, 1.25, 14.88], [10.028, 5.808, 18.224], [0.912, 2.996, 15.917], [8.013, 6.149, 15.467], [7.692, 0.752, 14.801], [5.156, 8.184, 14.518], [1.189, 9.002, 14.566], [0.756, 9.569, 17.638], [8.743, 2.569, 13.353]]}, "structure_after_r2SCAN": {"cell_angstrom": [10.5, 10.5, 29.0], "elements": "O Si Si O O Si Si O O Si O O Si O O O O O Si O O O O O O O O O Si O O Si O O O Si Si O O O Si O O O Si O O Si O O Si Si Si O Si O O O O Si O O Si Si Si O Si Si O O O O Hf Hf O Hf Hf O O O Hf Hf O O O O O O O O O O Hf O O O Hf Hf Hf O O O O O O Hf O Hf O O O O O O O O O Hf Hf Hf O O O Hf O O O Hf O O Hf Hf Hf O O Hf O O Hf O O Hf O Hf Y O O O Sc O Y O Sc O O Sc Sc Sc Sc O O O O O", "tags": "10001011111010010011000010101010111011110000100001011100011010100010011012111211221212221212222112122111222112121122222121111112121121222211112211111111111111111111", "positions_angstrom": [[10.37, 0.264, 9.826], [2.773, 7.508, 6.155], [5.548, 6.995, 6.959], [3.584, 1.217, 7.9], [2.105, 1.794, 10.01], [3.217, 6.475, 8.665], [9.915, 5.553, 10.679], [0.202, 2.304, 11.589], [3.856, 10.484, 10.208], [4.439, 10.22, 11.682], [7.55, 2.514, 9.418], [2.497, 7.604, 7.754], [0.891, 1.076, 10.816], [8.548, 8.969, 5.997], [0.393, 4.509, 6.734], [9.85, 8.534, 12.592], [6.854, 7.806, 7.471], [10.115, 5.268, 9.096], [3.594, 1.409, 9.484], [1.85, 8.148, 12.386], [9.142, 8.653, 8.567], [6.147, 5.694, 6.197], [2.276, 0.732, 5.768], [8.913, 0.657, 7.534], [0.82, 6.038, 11.278], [10.33, 0.14, 5.39], [1.344, 10.454, 11.876], [8.212, 4.478, 7.441], [0.617, 9.501, 13.007], [4.796, 1.503, 5.618], [9.382, 4.443, 11.772], [2.027, 4.667, 6.687], [2.999, 6.833, 10.218], [7.36, 8.636, 11.617], [4.776, 2.411, 9.94], [0.05, 9.358, 8.988], [6.066, 3.339, 9.524], [3.757, 0.335, 13.027], [5.939, 0.318, 11.714], [5.297, 5.684, 13.083], [6.69, 4.342, 6.898], [7.545, 0.778, 5.274], [4.416, 7.71, 6.003], [2.776, 3.269, 6.278], [7.318, 10.23, 11.187], [5.593, 3.934, 8.04], [2.401, 5.958, 5.719], [9.656, 5.201, 7.549], [9.346, 6.672, 6.938], [8.464, 0.465, 11.995], [8.824, 0.057, 6.002], [10.144, 3.313, 12.707], [8.603, 7.677, 12.139], [0.838, 8.315, 9.929], [1.202, 10.078, 6.095], [2.55, 5.073, 8.175], [4.798, 6.534, 8.319], [8.829, 6.74, 10.853], [0.605, 3.774, 13.884], [6.364, 1.635, 6.031], [6.356, 4.385, 10.666], [6.475, 1.238, 7.613], [8.856, 0.881, 13.502], [3.366, 1.736, 6.384], [7.773, 1.135, 8.596], [0.888, 9.844, 7.685], [1.673, 7.39, 10.971], [8.456, 7.984, 7.263], [6.737, 3.186, 5.786], [4.392, 8.632, 11.936], [7.509, 10.41, 9.62], [1.851, 8.677, 5.502], [4.761, 3.52, 19.36], [4.702, 2.372, 23.081], [1.395, 1.739, 18.409], [6.38, 1.011, 18.176], [1.018, 8.779, 19.31], [2.951, 1.224, 23.505], [3.008, 7.539, 15.66], [3.755, 10.044, 15.587], [2.949, 10.29, 21.977], [6.455, 10.288, 21.976], [10.004, 4.858, 19.812], [4.702, 3.625, 21.499], [2.823, 2.154, 15.749], [6.454, 8.915, 23.446], [9.952, 8.914, 23.457], [8.213, 8.877, 21.494], [5.741, 1.52, 16.314], [2.95, 6.476, 23.506], [10.026, 6.897, 16.08], [4.702, 0.901, 21.69], [9.95, 5.034, 21.982], [8.202, 6.153, 21.686], [6.453, 1.223, 23.504], [1.427, 7.26, 18.072], [8.221, 8.945, 19.418], [4.702, 7.623, 23.078], [6.25, 6.037, 18.076], [1.194, 8.877, 21.494], [8.204, 3.627, 21.497], [10.014, 10.132, 19.823], [5.128, 9.762, 17.714], [6.409, 10.129, 19.886], [1.201, 0.904, 21.688], [2.948, 5.036, 21.984], [4.7, 6.15, 21.691], [9.9, 1.046, 17.877], [6.696, 7.63, 19.357], [6.453, 3.665, 23.452], [2.937, 9.574, 19.606], [8.204, 0.904, 21.685], [6.595, 7.106, 16.357], [6.59, 2.411, 19.626], [1.201, 3.626, 21.502], [2.948, 8.916, 23.445], [6.452, 6.475, 23.504], [8.204, 2.371, 23.079], [6.452, 5.037, 21.981], [8.155, 3.659, 19.23], [4.703, 8.875, 21.494], [2.913, 4.348, 19.794], [0.819, 4.362, 17.495], [1.164, 8.073, 16.191], [10.284, 0.265, 13.747], [9.716, 2.388, 19.373], [5.878, 2.638, 14.003], [8.203, 7.623, 23.077], [8.197, 5.281, 17.798], [9.948, 3.663, 23.455], [7.332, 2.455, 15.428], [4.791, 8.292, 16.245], [1.198, 7.624, 23.078], [4.51, 7.247, 18.098], [9.949, 6.471, 23.506], [9.952, 10.285, 21.979], [9.952, 1.22, 23.506], [1.199, 6.151, 21.69], [4.874, 8.719, 19.401], [7.727, 4.427, 14.991], [4.388, 1.708, 18.68], [1.087, 3.496, 19.302], [2.952, 3.666, 23.457], [1.201, 2.37, 23.084], [3.003, 0.647, 17.416], [10.188, 1.908, 16.166], [9.695, 7.656, 19.178], [7.904, 6.854, 13.357], [3.307, 8.878, 13.816], [5.184, 4.433, 17.678], [6.72, 4.257, 12.774], [7.929, 2.37, 17.495], [5.805, 7.415, 12.72], [6.44, 4.918, 19.878], [8.175, 10.29, 17.911], [4.377, 1.43, 14.699], [10.176, 6.006, 18.041], [1.105, 3.172, 15.749], [8.153, 6.256, 15.39], [7.824, 0.639, 14.692], [5.254, 8.347, 14.339], [1.302, 9.122, 14.468], [0.885, 9.75, 17.445], [8.838, 2.549, 13.419]]}, "run_times": ["melt and quench of 2 cells with the learned potential PET-MAD, 64 runs (164 atoms): 3,015 to 5,520 s each on 4 vCPUs (AMD EPYC, Intel Xeon).", "r²SCAN relaxation, 128 runs (164 atoms): 101 to 997 s each on 16 vCPUs (AMD EPYC, Intel Xeon).", "HSE06 single point, 4 runs (164 atoms): 421 to 898 s each on 16 vCPUs (AMD EPYC, Intel Xeon)."]}